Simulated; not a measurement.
{"formula": "Sr2Au4GaSi3", "space_group": "P-4m2", "property": "orbital make-up of the electronic states", "method": {"name": "r²SCAN, with Löwdin's projections of the states", "program": "our DFT code", "known_error": "In our tests on 61 crystals, our DFT code and VASP agreed within 0.05 eV on a centre and 1 point on a share nine times in ten, but another choice of orbitals often changes a share by 10 to 60% of itself, and typically moves a centre by 0.1 eV, or by 0.3 for an early metal's d and 0.7 for a metal's p."}, "notes": ["Our DFT code projects the states on free atoms' orbitals, made orthogonal by Löwdin's method, and our own script averages over energy, so counts and shares are approximate.", "A shell's centre is the mean energy of the middle 80% of its filled states, over all its element's atoms, and its marks are the means around their 10% and 90% points. Its count includes its share of the bonds, so a formally empty shell has one too.", "Energies are from the Fermi level, and states are counted down to −12 eV, or −17 for Ga 4s, Ga 4p and Si 3p. A shell may have gaps between its marks, so its centre is a mean and needn't be a level. Weight in a distant band can pull a mark far out, and the centre too.", "Densities of states are of both spins, and are converged to about 5%, except beside narrow peaks and in dips. Those at the Fermi level are averaged over about 0.1 eV, so beside a steep edge they take in its tail.", "The rest of the states lies in shells that aren't named, such as most elements' outer s, or in no orbital, as between the atoms. Most metals' empty p shells aren't projected on, so their neighbours' counts and shares take in part of that weight.", "The empty d shell of Sr is projected on for the shares, and not for the counts.", "The d shell of Sr is wide enough to take in part of the neighbours' states, so its weight at the Fermi level can be too high.", "These states are calculated without spin–orbit coupling, which would split Au 5d."], "structure": {"cell": {"a": 4.402, "c": 10.432}, "sites": [["Sr", "2g", 0, 0.5, 0.2477], ["Au", "1a", 0, 0, 0], ["Au", "1b", 0.5, 0.5, 0], ["Au", "2g", 0, 0.5, 0.6322], ["Ga", "1c", 0.5, 0.5, 0.5], ["Si", "1d", 0, 0, 0.5], ["Si", "2g", 0, 0.5, 0.8707]], "relaxed_in": "r²SCAN", "starting_structure": "a calculated one from the Alexandria database"}, "values": {"filled_shells": {"Au 5d": {"electrons_per_atom": 9.6, "centre_eV": -5.44, "lower_mark_eV": -6.7, "upper_mark_eV": -3.7}, "Ga 4s": {"electrons_per_atom": 1.4, "centre_eV": -6.38, "lower_mark_eV": -9.6, "upper_mark_eV": -1.6}, "Ga 4p": {"electrons_per_atom": 2.4, "centre_eV": -3.38, "lower_mark_eV": -8.2, "upper_mark_eV": -0.4}, "Si 3p": {"electrons_per_atom": 3.3, "centre_eV": -3.35, "lower_mark_eV": -6.8, "upper_mark_eV": -0.5}}, "states_at_the_fermi_level_per_eV_per_atom": 0.37, "mean_states_per_eV_per_atom_in_ranges_from_the_fermi_level": {"−1.5 to 0 eV": 0.43, "−0.3 to 0 eV": 0.41, "0 to 0.3 eV": 0.35, "0 to 1.5 eV": 0.3}, "shares_at_the_fermi_level_percent": {"Si 3p": 38, "Sr 4d": 20, "Au 5d": 13, "Ga 4p": 10, "Ga 4s": 3, "the rest": 15}, "states_at_the_fermi_level_per_eV_per_atom_of_its_element": {"Sr 4d": 0.38, "Au 5d": 0.12, "Ga 4s": 0.12, "Ga 4p": 0.38, "Si 3p": 0.47}}, "ground_state": {"method": "r²SCAN", "program": "our DFT code", "energy_above_hull_meV_per_atom": 13, "magnetic_order": "none"}, "notes_on_the_results": {"notes": ["Within 1.5 eV of the Fermi level the density of states, per eV and atom and averaged over about 0.1 eV, is highest (0.51) at −1.10 eV. It stays above half of that from −2.83 to +0.93 eV, which reaches beyond those 1.5 eV. Within 1.5 eV of the Fermi level it is lowest (0.24) at +1.05 eV."]}, "run_times": {"this_property": ["Our DFT code, r²SCAN single point with density of states, 2 runs (10 atoms, 256 k-points, 1,575-point k-mesh for the density of states): 19 to 25 s each on 16 vCPUs (AMD EPYC).", "Of these, the runs added for the analysis of the shells (methods run: r²SCAN) used 6.7 vCPU-minutes.", "Of these, the runs added for the analysis of the Fermi level (methods run: r²SCAN) used 5.1 vCPU-minutes.", "A calculation may also rest on runs that weren't added for it."]}}